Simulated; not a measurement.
{"property": "XPS core-level shifts at a defect", "host": "zinc-blende GaAs", "formula": "GaAs", "space_group": "F-43m", "defect": "N on a site of As next to Se on a site of As", "symbol": "N_As–Se_As(+1)", "charge": 1, "series": ["Core-level shifts of N in zinc-blende GaAs", "Core-level shifts of Se in zinc-blende GaAs", "Core-level shifts of the host's atoms around a guest on a site of As next to Se on a site of As in zinc-blende GaAs"], "method": "Every value is calculated by DFT, and not measured, in the plane-wave PAW program VASP 6.6.1. The cell has 216 sites, on a lattice from r²SCAN in our DFT code, with one mean-value k-point, a cutoff of 410 eV, a finer grid for the density than usual and the PAW files As_GW, Ga_GW, N and Se_GW. The Ga that gets a hole has Ga_d_GW instead, whose d shell is in the valence, both with the hole and without, but not in the relaxation or the table of atoms. The start is the lowest state of this charge in an earlier search of many sites, shapes and spins, in r²SCAN and HSE06. Its relaxation is in the meta-GGA r²SCAN, as a closed shell. That state's bonds, charges and core levels are used to choose at most three atoms, within 5.5 Å of the defect. On that structure, r²SCAN, the screened hybrid HSE06 and the GGA PBEsol give each one's binding energy as the difference of two total energies (ΔSCF), without and with a whole core hole. Its electron leaves the cell, the valence electrons relax, and the atoms and the other core electrons are held. The hole has no spin, and there is no spin–orbit coupling. Such an energy holds a constant of the PAW file, so only its shift is given, from a reference in the same supercell. Our own code aligns each cell with the perfect one by its far atoms' core levels, and takes out the potential of a charged defect's images, as Kumagai and Oba's point charges (Phys. Rev. B 89, 195205) in the crystal's calculated static permittivity. Bader charges are from critic2, with the smooth valence density summed in the whole density's basins, so they can differ from all-electron ones. The warm-ups start from neutral atoms' density, which in a charged cell draws a harmless warning from VASP's mixer (BRMIX).", "definitions": "A positive shift is to a higher binding energy. It's that between two peaks of one sample, with one Fermi level, in the limit of few defects. A defect that moves the Fermi level also moves all the peaks together, which isn't counted. A charged defect's own potential is counted, with no screening by free carriers or by a nearby defect of the other sign. The initial-state part is from the Kohn–Sham core level in the ground state, and the screening part is the rest, which is negative where the electrons screen the hole better than at the reference. The final state is the one that an SCF with a closed shell reached, and there are no satellites, widths or intensities. Few atoms lie beside a dilute defect, so a shift doesn't show that its peak could be seen. A small v is a vacancy.", "lab_check": "This method missed its lab check, whose mark was a mean miss of 25%. On 36 shifts of a host's atom with one or two known bonds changed, r²SCAN's mean miss was 0.63 eV, or 56% of the measured shifts' mean size (59% in HSE06 and 52% in PBEsol). Of the 34 that were measured at 0.3 eV or more, it gave 33 the right sign and 1 almost no shift, but it gave the smaller shift of Si–H in silicon the wrong sign. All are lines of O, C, Si, Ge or As, so no metal's line was checked, and none was measured at a lone defect in a bulk crystal. They are of the same bond at a surface, at an interface or in a film, where its strain, screening and charge differ. Our shift was too large in 13 of the 14 where our defect was charged (mostly O–H), and too small in 15 of the 22 where it was neutral. On 6 shifts between two forms of a guest, mostly in heavily doped or implanted samples, r²SCAN's mean miss was 2.55 eV (89%), with every sign right. Most of that miss is from two shifts in SiO₂ between forms of opposite charge, which it made about 2.5 times too large.", "known_error": "In our tests in r²SCAN, a cell about twice as large moved 35 shifts at 16 charged defects by a mean 0.02 eV (1.5% of their mean size) and at most 0.08, and 12 shifts at 6 neutral ones by a mean 0.04 eV (6%) and at most 0.15, at a deep defect in silicon. A cutoff of 600 eV with harder PAW files for the light elements moved 20 shifts by a mean 0.01 eV (0.7%). Like atoms' core levels in the perfect cells differ by up to 0.04 eV, and mostly by under 0.01, so a shift of under 0.1 eV means little. Searching 61 defects again, with three times the random moves, found a lower state at 7 of their 183 stable charges (4%).", "notes": ["With one k-point, atoms that should be alike beside a deep defect in silicon can differ in their places and shifts, and the most shifted of them is the one given. This host's narrow gap probably gives it the same error."], "lines": [{"line": "N 1s", "atom": "N1", "which": "the defect's own N", "neighbours_in_r²SCAN": "4 Ga at 2.03 to 2.09 Å", "Bader_charge_in_r²SCAN_e": -1.34, "against": "the line of N_As(0) in the same crystal", "note": "With the hole the far atoms feel only part of the charge that they do of a hole in the perfect crystal (74% in PBEsol). So some charge may have fallen towards that hole, or another final state may lie close by, and this shift is less sure.", "shift_eV": {"r²SCAN": 0.29, "HSE06": 0.29, "PBEsol": 0.27}, "agreement_between_methods": "The three methods agree on the sign. They span 0.02 eV, or 7% of their mean size.", "parts_in_r²SCAN_eV": {"initial_state": 0.28, "screening": 0.01}, "alignment_and_images_included_in_r²SCAN_eV": 0.17, "reference_sites_in_r²SCAN": [{"neighbours": "4 Ga at 2.07 Å", "Bader_charge_e": -1.34}]}, {"line": "Se 3d", "atom": "Se2", "which": "the defect's own Se", "neighbours_in_r²SCAN": "4 Ga at 2.54 to 2.65 Å", "Bader_charge_in_r²SCAN_e": -0.74, "against": "the line of Se_As(+1) in the same crystal", "shift_eV": {"r²SCAN": -0.09, "HSE06": -0.1, "PBEsol": -0.08}, "agreement_between_methods": "The three methods agree that it's within 0.1 eV of zero. They span 0.02 eV.", "parts_in_r²SCAN_eV": {"initial_state": -0.07, "screening": -0.02}, "alignment_and_images_included_in_r²SCAN_eV": -0.04, "reference_sites_in_r²SCAN": [{"neighbours": "4 Ga at 2.56 Å", "Bader_charge_e": -0.73}]}, {"line": "Ga 2p", "atom": "Ga3", "which": "the Ga whose bonds the defect changes most, or one of several such, which is on or near a site of its own, 2.0 Å from the nearest part of the defect", "neighbours_in_r²SCAN": "1 N at 2.03 Å, 2 As at 2.48 Å and 1 Se at 2.65 Å", "Bader_charge_in_r²SCAN_e": 0.92, "against": "the line of Ga in the perfect crystal", "shift_eV": {"r²SCAN": 0.85, "HSE06": 0.89, "PBEsol": 0.76}, "agreement_between_methods": "The three methods agree on the sign. They span 0.13 eV, or 16% of their mean size.", "parts_in_r²SCAN_eV": {"initial_state": 0.69, "screening": 0.16}, "alignment_and_images_included_in_r²SCAN_eV": 0.14, "reference_sites_in_r²SCAN": [{"neighbours": "4 As at 2.45 Å", "Bader_charge_e": 0.67}]}], "structure_in_r²SCAN": {"shape": "One N lies on a 4-fold site of As, with 4 Ga at 2.03 to 2.09 Å. One Se lies on a 4-fold site of As, with 4 Ga at 2.54 to 2.65 Å. Those two atoms are 3.92 Å apart.", "largest_force_eV_per_Å": 0.02, "triplet_above_the_closed_shell_at_this_structure_and_k_point_eV": 1.36, "references": {"N_As(0)": "One N lies on a 4-fold site of As, with 4 Ga at 2.07 Å.", "Se_As(+1)": "One Se lies on a 4-fold site of As, with 4 Ga at 2.56 Å."}, "primitive_cell_Å": ["2.8340 -2.8341 0.0000", "-2.8340 0.0000 -2.8340", "2.8340 2.8341 0.0000"], "supercell_matrix": [[3, 6, 3], [3, 0, 3], [3, 0, -3]], "nearest_image_Å": 17}, "run_times": ["r²SCAN relaxation in VASP, with core levels and a triplet's single point, 3 runs (216 atoms): 892 to 2,160 s each on 16 vCPUs (AMD EPYC, Intel Xeon).", "r²SCAN relaxation of the perfect cell in VASP, with core levels (216 atoms): 655 s on 16 vCPUs (AMD EPYC).", "r²SCAN single point in VASP, and its Bader charges in critic2, 4 runs (216 atoms): 850 to 1,952 s each on 16 vCPUs (AMD EPYC, Intel Xeon).", "r²SCAN single points without a core hole and with each, in VASP, from a semilocal warm-up, 6 runs (216 atoms): 730 to 1,669 s each on 16 vCPUs (AMD EPYC, Intel Xeon).", "HSE06 single point without a core hole, in VASP, from a semilocal warm-up, 6 runs (216 atoms): 1,531 to 3,384 s each on 16 vCPUs (AMD EPYC, Intel Xeon).", "HSE06 single point with a core hole, in VASP, from a semilocal warm-up, 7 runs (216 atoms): 1,613 to 3,195 s each on 16 vCPUs (AMD EPYC, Intel Xeon).", "PBEsol single points without a core hole and with each, in VASP, from a semilocal warm-up, 6 runs (216 atoms): 545 to 1,081 s each on 16 vCPUs (AMD EPYC).", "PBEsol single point without a core hole, in VASP, from a semilocal warm-up (216 atoms): 140 s on 16 vCPUs (Intel Xeon)."]}